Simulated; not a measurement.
{"formula": "YBiCr2O6", "space_group": "R3", "property": "electric field gradients and quadrupole couplings", "method": {"name": "r²SCAN+U (U = 1 eV on Cr)", "program": "dft", "known_error": "In our tests on 74 crystals, none a known magnet or with a U, 83 quadrupole couplings lay typically 10% from the measured ones, but small ones can be far off, and in four salts with nearly degenerate d orbitals Fe's Mössbauer splittings were mostly 1.6 to 3 times too large."}, "notes": ["The gradients are for atoms at rest. Vzz is the tensor's principal value of largest size. A coupling is the size of eQVzz/h, for the isotope's tabulated quadrupole moment Q (Stone, IAEA, INDC(NDS)-0833, 2021, and for Bi arXiv:2503.19488). A site's number counts its element's sites in the structure's order. The gradients are calculated with harder PAW data than usual, which can change the gradients at elements other than Bi by about a tenth.", "Spin–orbit coupling is left out, which can move the gradients at and beside Bi. In our tests it moved some heavy elements' by next to nothing, and Bi's in Bi₂Se₃ by over half.", "The gradients are those of the magnetic state, whose order, uneven filling of the orbitals or slight distortion can give a site a gradient or an asymmetry that the structure's symmetry forbids. Where it makes a site's atoms differ, the largest is given. An NQR line leaves out the hyperfine field of that order, which would split it.", "The remaining notes are on the crystal's structure and ground state.", "In our tests on oxides, the gap in r²SCAN with a U missed measured ones by 0.5 eV on average, and was about as often too wide as too narrow.", "With spin–orbit coupling a gap in r²SCAN+U is usually too narrow, so it needn't be nearer the real one than the gap without.", "r²SCAN+U can choose the wrong magnetic order, or give one to a crystal that really has none."], "structure": {"cell": {"a": 5.466, "c": 13.326}, "sites": [["Y", "3a", 0, 0, 0], ["Bi", "3a", 0, 0, 0.5001], ["Cr", "3a", 0, 0, 0.2287], ["Cr", "3a", 0, 0, 0.7293], ["O", "9b", 0.0823, 0.7335, 0.3036], ["O", "9b", 0.098, 0.3455, 0.8051]], "relaxed_in": "r²SCAN+U (U = 1 eV on Cr)", "starting_structure": "a calculated one from the Alexandria database"}, "values": {"sites": {"Y": {"Vzz_1e21_V_per_m2": 8.5, "asymmetry": 0.0}, "Bi": {"Vzz_1e21_V_per_m2": 6.78, "asymmetry": 0.0, "Vzz_axis": "along c", "isotope": "209Bi", "quadrupole_coupling_size_MHz": 69.2, "highest_NQR_line_MHz": 11.5}, "Cr1": {"Vzz_1e21_V_per_m2": 0.6, "asymmetry": 0.0, "isotope": "53Cr", "quadrupole_coupling_size_MHz": 2.17, "highest_NQR_line_MHz": 1.08}, "Cr2": {"Vzz_1e21_V_per_m2": 0.39, "asymmetry": 0.0, "isotope": "53Cr", "quadrupole_coupling_size_MHz": 1.41, "highest_NQR_line_MHz": 0.707}, "O1": {"Vzz_1e21_V_per_m2": -3.67, "asymmetry": 0.79, "isotope": "17O", "quadrupole_coupling_size_MHz": 2.27, "highest_NQR_line_MHz": 0.622}, "O2": {"Vzz_1e21_V_per_m2": 3.79, "asymmetry": 0.55, "isotope": "17O", "quadrupole_coupling_size_MHz": 2.34, "highest_NQR_line_MHz": 0.667}}}, "ground_state": {"method": "r²SCAN+U", "program": "dft", "energy_above_hull_meV_per_atom": 49, "magnetic_order": "ferrimagnetic"}, "notes_on_the_results": {"notes": ["By Löwdin's projections, Bi's p orbital along the axis of Vzz holds 0.54 electrons, and the two across it 0.53 each on average. These counts move charge from anions to cations, so they compare only between sites with like neighbours, and to about 0.03 electron. In our tests an imbalance of under 0.2 electron followed the gradient poorly.", "The remaining notes are on the crystal's structure and ground state.", "Its opposed Cr moments are equal, as in an antiferromagnet, and it counts as ferrimagnetic only because no symmetry relates their sites."]}, "run_times": {"this_property": ["r²SCAN+U single point with electric field gradients (10 atoms, 7×7×7 k-mesh, spin-polarised, 800 eV cutoff): 2.0 min on 4 vCPUs (AMD EPYC).", "r²SCAN+U single point (10 atoms, 7×7×7 k-mesh, spin-polarised): 61 s on 4 vCPUs (AMD EPYC).", "Together these used 12 vCPU-minutes."]}}